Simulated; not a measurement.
{"what": "The least recoil energy that knocks Al off a surface, as in sputtering and in the ion step of plasma atomic layer etching", "surface": "bare Al(110), then modified (added O: 1 in the cell, or 1.1 per nm²)", "kick": "It's given to the Al atom, along the outward normal.", "series": "Other records change the material, its ending, the modifier, its coverage, the kicked atoms or the angle.", "method": "Born–Oppenheimer molecular dynamics in plane-wave PAW DFT, with r²SCAN in VASP, a cutoff of 400 eV and no dipole correction. It has a shifted 2×2 mesh, Gaussian smearing of 0.2 eV, whose free energy it follows, and the PAW files Al and O.", "search": "The kicked atoms are given one common velocity, and the rest start still, at 0 K. Velocity Verlet moves them on VASP's forces, with no thermostat and a time step that keeps each move under about 0.1 Å. As bonds stretch, the electrons are solved again from spin-polarised starts, and a lower state is taken. A trial near the threshold then goes back to about where that state became the lower. The energy that it still gains is added to the outward motion of the kicked atoms and their ligands. A trial ends once the leading atom has turned back, or has come clear, with whatever it carries, by 2.5 Å more than the covalent radii's sum and at least 4 Å, or by 0.8 Å less once it's over the whole slab and pulled by under 0.2 eV/Å. One that does neither in 1.6 ps or 700 steps, or that nears the slab's next image, counts as not leaving. One that is clear counts as leaving if it has energy to spare. That is its kinetic energy along the normal, less the binding that remains and the numerical drift of the total energy, of which a hot molecule, or one with atoms that weren't kicked, is charged only its rise's share. The binding comes from the slab and the fragment calculated apart, each neutral and as it stands. Kicks are tried until one that takes it off and one that doesn't lie within 6%. That assumes that a stronger kick never does less, which can fail where the atom runs into others or can take them with it. Where that seemed likely, a weaker kick was tried too.", "limits": "This is one site and one direction, and counts only the first flight. What leaves is taken to be neutral, and the electrons stay in their lowest state that was found. Their total spin is free to change, which a real flight may be too quick for, and would then cost more. There are no vibrations, which would spread the threshold, and no spin–orbit coupling, which would lower it for a heavy open-shell atom. It isn't the ion energy at which sputtering begins, since an ion passes on only part of its energy, and that has to be turned outwards.", "check_against_measurements": "Three thresholds in r²SCAN were checked against electron-beam damage. A threshold's largest part is the energy to free an atom, which was checked by 24 elements' cohesive energies, without zero-point or spin–orbit terms. In r²SCAN those are a mean of 0.36 eV (6%) off, and the differences between elements 0.51 eV (25%), of which 94% have the right sign. The three thresholds meet the marks that were set beforehand, but those differences miss theirs, of 20%, so a comparison between elemental solids is rough. Al's own cohesive energy is 3.61 eV, 6.5% over the measured one (Kittel, 2005). Its bonds to other elements weren't checked.", "slab": "Al₆₄O, over 90 Å². The slab was cut from the bulk crystal, with 8 atomic layers. The lowest 3 are held at the bulk's places. The modified layer is the lowest, in r²SCAN+rVV10 in our DFT code, of those that learned potentials proposed after 6,136 trial structures. A plasma leaves a layer that is less ordered, and often thicker. Its lattice is r²SCAN+rVV10's, from our DFT code. Its free atoms were relaxed in r²SCAN in VASP, to a largest force of 0.03 eV/Å.", "threshold_in_r²SCAN": {"eV": 5.37, "between_eV": [5.254, 5.551], "found": "where the spare energy vanishes, by interpolation", "the_Al_leaves_just_above_it_as": "Al", "ratio_to_the_frozen_removal_energy": 1.16}, "the_kicked_atoms": {"about": "In r²SCAN, before the kick. Bonds are judged by distance, up to 1.25 times the covalent radii's sum, but none is counted between a compound's cations, and only one for an H on a non-metal. Bader's charges scatter by about 0.1 e between like atoms.", "kicked_mass_Da": 27.0, "depth_of_the_Al_under_the_highest_atom_Å": 0.43, "bonds_to_the_rest_Å": {"Al–Al": [2.71, 2.71, 2.74, 2.76, 2.77, 2.8], "Al–O": [1.82]}, "Bader_charges_e": {"the_kicked_Al": 0.61, "mean_of_the_atoms_that_hold_it": {"Al": 0.15, "O": -1.77}}}, "frozen_removal_energy": {"about": "The energy to take the kicked atoms far away with every atom frozen, theirs and the slab's, as single points on the r²SCAN structure. The slab and the free atoms are each neutral, and each the lowest that a few starting spins led to. The other methods start from r²SCAN's electronic states, and only rVV10 has long-range dispersion. Nothing relaxes, so it's more than a desorption energy.", "eV": {"r²SCAN": 4.64, "r²SCAN+rVV10": 4.83, "PBEsol": 4.81, "RPBE": 3.9}, "the_methods": "agree that it costs energy", "spread_eV": 0.93, "spread_%_of_r²SCAN's": 20.0, "moments_in_r²SCAN_μB": {"free Al": 1, "the slab that is left": 0.0}}, "trials_in_r²SCAN": [{"kick_eV": 5.254, "outcome": "Al comes clear, but would fall back", "after_fs": 225, "steps_calculated": 89, "highest_rise_Å": 5.28, "kinetic_energy_along_the_normal_eV": 0.02, "binding_that_remains_eV": 0.26, "spare_eV": -0.22, "gained_by_changes_of_spin_state_eV": 0.04, "drift_of_the_total_energy_%_of_the_kick": -0.4}, {"kick_eV": 5.551, "outcome": "Al leaves", "after_fs": 133, "steps_calculated": 62, "highest_rise_Å": 4.96, "kinetic_energy_along_the_normal_eV": 0.6, "binding_that_remains_eV": 0.27, "spare_eV": 0.33, "gained_by_changes_of_spin_state_eV": 0.03, "drift_of_the_total_energy_%_of_the_kick": 0.1}, {"kick_eV": 6.8, "outcome": "Al leaves", "after_fs": 93, "steps_calculated": 58, "highest_rise_Å": 4.8, "kinetic_energy_along_the_normal_eV": 2.12, "binding_that_remains_eV": 0.27, "spare_eV": 1.86, "gained_by_changes_of_spin_state_eV": 0.01, "drift_of_the_total_energy_%_of_the_kick": -0.3}], "the_slowest_flight_that_left": {"about": "In r²SCAN, after the kick of 5.551 eV. The rise, the kinetic energy and the pull are along the normal, for the centre of mass of the kicked atoms with any ligands that hung on them, less any that have broken away. Their moment is that within the PAW spheres, which hold only part of it.", "columns": ["fs", "rise_Å", "kinetic_energy_eV", "the_cell's_potential_energy_eV", "pull_back_eV_per_Å", "moment_μB"], "rows": [[8.53, 0.53, 5.19, 0.34, 0.92, 0.0], [17.57, 1.07, 4.71, 0.81, 0.92, 0.0], [25.48, 1.52, 4.22, 1.26, 1.27, 0.0], [35.68, 2.05, 3.44, 1.93, 1.64, 0.0], [47.13, 2.58, 2.54, 2.65, 1.7, 0.0], [58.12, 3.01, 1.85, 3.23, 1.47, 0.0], [73.67, 3.52, 1.21, 3.73, 1.03, 0.0], [91.44, 4.01, 0.91, 3.9, 0.5, 0.1], [112.44, 4.51, 0.71, 4.11, 0.31, 0.11]], "hardest_pull_eV_per_Å": 1.72, "at_a_rise_of_Å": 2.4, "as_Al_comes_clear": {"angle_from_the_normal_deg": 30, "kinetic_energy_of_its_sideways_motion_eV": 0.2, "kinetic_energy_of_the_slab_eV": 0.43, "largest_move_of_an_atom_of_the_slab_Å": 1.31}}, "least_energy_of_a_particle_that_could_give_the_kick": {"about": "By the kinematics of one elastic head-on collision, from the r²SCAN threshold. They hold only for one direct hit from behind the atom, as by an electron that has crossed a thin foil, and aren't thresholds for a plasma's ions.", "an_ion_eV": {"He": 11.9, "Ne": 5.49, "Ar": 5.58, "Kr": 7.29, "Xe": 9.5}, "an_electron_keV": 62.3}, "tests_of_the_method": {"The frozen removal energy in r²SCAN on a shifted 3×4 mesh": {"eV": 4.72, "difference_eV": 0.08, "difference_%": 1.6}}, "structure": {"about": "In Å, with atoms counted from 0.", "cell": [[11.281, 0.0, 0.0], [0.0, 7.977, 0.0], [0.0, 0.0, 24.2]], "symbols": ["Al", "Al", "Al", "Al", "Al", "Al", "Al", "Al", "Al", "Al", "Al", "Al", "Al", "Al", "Al", "Al", "Al", "Al", "Al", "Al", "Al", "Al", "Al", "Al", "Al", "Al", "Al", "Al", "Al", "Al", "Al", "Al", "Al", "Al", "Al", "Al", "Al", "Al", "Al", "Al", "Al", "Al", "Al", "Al", "Al", "Al", "Al", "Al", "Al", "Al", "Al", "Al", "Al", "Al", "Al", "Al", "Al", "Al", "Al", "Al", "Al", "Al", "Al", "Al", "O"], "positions": [[1.41, 1.994, 2.0], [1.41, 5.983, 2.0], [4.23, 1.994, 2.0], [4.23, 5.983, 2.0], [7.051, 1.994, 2.0], [7.051, 5.983, 2.0], [9.871, 1.994, 2.0], [9.871, 5.983, 2.0], [2.82, 3.988, 3.41], [2.82, 0.0, 3.41], [5.64, 3.988, 3.41], [5.64, 0.0, 3.41], [8.461, 3.988, 3.41], [8.461, 0.0, 3.41], [0.0, 3.988, 3.41], [0.0, 0.0, 3.41], [4.23, 5.983, 4.82], [4.23, 1.994, 4.82], [7.051, 5.983, 4.82], [7.051, 1.994, 4.82], [9.871, 5.983, 4.82], [9.871, 1.994, 4.82], [1.41, 5.983, 4.82], [1.41, 1.994, 4.82], [5.648, -0.001, 6.234], [5.645, 3.987, 6.238], [8.454, -0.001, 6.234], [8.457, 3.987, 6.238], [-0.001, -0.001, 6.268], [0.003, 3.99, 6.244], [2.821, -0.001, 6.268], [2.817, 3.99, 6.244], [7.051, 1.979, 7.718], [7.051, 6.002, 7.729], [9.865, 1.983, 7.714], [9.865, 5.996, 7.73], [1.41, 1.98, 7.722], [1.41, 5.979, 7.757], [4.236, 1.983, 7.714], [4.236, 5.996, 7.729], [8.457, 3.998, 9.114], [8.457, 0.0, 9.14], [0.012, 3.994, 9.142], [0.0, -0.017, 9.164], [2.808, 3.994, 9.142], [2.821, -0.017, 9.164], [5.644, 3.998, 9.114], [5.644, 0.0, 9.14], [9.865, 5.988, 10.588], [9.855, 2.016, 10.569], [1.41, 5.99, 10.817], [1.41, 1.998, 10.582], [4.237, 5.988, 10.588], [4.247, 2.016, 10.569], [7.051, 6.007, 10.606], [7.051, 2.002, 10.608], [-0.109, 0.059, 11.903], [-0.034, 3.934, 11.905], [2.93, 0.059, 11.903], [2.855, 3.934, 11.905], [5.638, 0.012, 11.907], [5.651, 3.999, 11.884], [8.463, 0.012, 11.907], [8.45, 3.999, 11.884], [1.41, 7.134, 12.336]], "held_atoms": [0, 1, 2, 3, 4, 5, 6, 7, 8, 9, 10, 11, 12, 13, 14, 15, 16, 17, 18, 19, 20, 21, 22, 23], "kicked_atoms": [56], "direction_of_the_kick": [0, 0, 1], "moves_of_over_0.2_Å_by_the_end_of_the_trial_at_5.551_eV": {"Al 49": [0.01, -0.13, 0.16], "Al 50": [-0.5, 0.52, 1.09], "Al 56": [0.83, -0.6, 4.96], "Al 58": [0.19, 0.23, 0.27], "O 64": [0.43, 0.27, 0.67]}}, "run_times": ["r²SCAN relaxation in VASP (65 atoms): 390 s on 32 vCPUs (AMD EPYC).", "single point in VASP (r²SCAN), 7 runs (64 to 65 atoms): 126 to 754 s each on 32 vCPUs (AMD EPYC, Intel Xeon).", "single points of a free atom or molecule in VASP, in several spin states (r²SCAN) (1 atoms): 30 s on 16 vCPUs (AMD EPYC).", "a leg of a r²SCAN trajectory in VASP, 5 runs (65 atoms): 2,724 to 5,764 s each on 32 vCPUs (AMD EPYC).", "single points in VASP (r²SCAN, r²SCAN+rVV10, PBEsol, RPBE), 2 runs (64 to 65 atoms): 120 to 195 s each on 32 vCPUs (AMD EPYC).", "single points of a free atom or molecule in VASP, in several spin states (r²SCAN, r²SCAN+rVV10, PBEsol, RPBE) (1 atoms): 40 s on 16 vCPUs (AMD EPYC).", "r²SCAN single point in VASP, with Bader's charges by critic2 (65 atoms): 160 s on 32 vCPUs (Intel Xeon)."]}